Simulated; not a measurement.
{"formula": "HoTi2Ga4", "space_group": "I4/mmm", "property": "altermagnetism and spin splitting", "method": {"name": "r²SCAN", "program": "our DFT code", "known_error": "Its classing of a given order agreed with a second analysis for all 137 antiferromagnets in our tests, so it is as sure as the calculated order and structure."}, "notes": ["The class leaves out the moments of the 4f electrons that are held in the core, and so holds only while those have no order of their own.", "The remaining notes are on the crystal's structure and ground state.", "Ho is calculated as trivalent, with its 4f electrons held in the core, so their moment and levels are left out. Its PAW file is pslibrary's, regenerated with an added f projector that was set by agreement with VASP.", "r²SCAN can give a metal moments that are too large, or that the real one lacks, and can choose the wrong order."], "structure": {"cell": {"a": 6.659, "c": 5.534}, "sites": [["Ho", "2a", 0, 0, 0], ["Ti", "4d", 0, 0.5, 0.25], ["Ga", "8h", 0.3053, 0.3053, 0]], "relaxed_in": "r²SCAN", "starting_structure": "a calculated one from the Materials Project"}, "values": {"is_altermagnet_without_4f_moments": false, "largest_spin_moment_within_a_sphere_without_4f_moments_μB": 0.75}, "ground_state": {"method": "r²SCAN", "program": "our DFT code", "energy_above_hull_meV_per_atom": 13, "magnetic_order_without_4f_moments": "antiferromagnetic"}, "notes_on_the_results": {"notes": ["In the calculated order, spins are parallel out to 2.77 Å, and opposed in all of the Ti–Ti pairs at 4.71 Å and in all at 5.46 Å. The real crystal's pattern can be another.", "It isn't an altermagnet, since a translation takes one spin's atoms to the other's, which makes the two spins' bands the same at every k-point. None of the orders that were searched is one."]}}